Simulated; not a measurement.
{"formula": "Sr3TaO6", "space_group": "P2_1/c", "property": "relaxed structure and formation energy", "method": {"name": "r²SCAN", "program": "dft", "known_error": "On oxides and halides in our tests, it missed measured formation enthalpies by 0.07 eV per atom and volumes by 1% on average. Its competing phases and elements may have used any of our builds. Put on one zero, their energies agreed within 0.13 meV per atom in nine of ten, but about one magnetic run in fifty ended in another state."}, "notes": ["A learned potential took the relaxation's first steps, and DFT finished it. No distortion of lower symmetry was looked for, except any that an order of spins or orbitals brings, so the crystal may be unstable against one.", "The values with spin–orbit coupling rest on a further run, with no atom moved and the spins started along c. All the others leave it out.", "The hull is built from a list of measured and predicted phases of these elements, in the same method. Most of those were relaxed by a learned potential and then loosely by DFT, which in a few left the potential's cell as it was.", "In our tests the cohesive energies of 22 transition metals missed by 0.4 eV per atom on average, and a compound carries its elements' errors in proportion.", "The states at the Fermi level are averaged over about 0.1 eV.", "A label such as Sr1 counts that element's sites, in the structure's order.", "The formation energy is relative to fcc Sr (ferromagnetic in r²SCAN, unlike the real metal; the moments lower that metal by about 8 meV per Sr atom), bcc Ta and O₂ molecules.", "Our list of phases has no other structure of this formula, so none was compared.", "r²SCAN can give a metal moments that are too large, or that the real one lacks, and can choose the wrong order."], "caution": "Some of these results are doubtful; see the notes after them.", "values": {"formation_energy_eV_per_atom": -2.989, "energy_above_hull_meV_per_atom": 83, "cohesive_energy_eV_per_atom": 6.03, "band_gap_eV": 0.0, "states_at_fermi_level_per_eV_per_atom": 0.35, "unenhanced_sommerfeld_coefficient_mJ_per_K2_per_mol_of_atoms": 0.83, "density_g_per_cm3": 5.88, "volume_Å3_per_atom": 15.25, "magnetic_order": "ferromagnetic", "kind_of_order_is_decided_in_this_method": false, "net_moment_μB_per_formula_unit": 1.0, "formation_energy_with_spin_orbit_eV_per_atom": -2.988, "band_gap_with_spin_orbit_eV": 0.0, "states_at_fermi_level_with_spin_orbit_per_eV_per_atom": 0.36, "dimensions_of_bonding": 3, "is_polar": false, "nearest_neighbours_Å": {"Ta–O": 1.98, "Sr–O": 2.43}, "neighbours": {"Sr1": "6 O (2 at 2.43, 2 at 2.47 and 2 at 2.49 Å) [SrO₆ octahedron, angles 84 to 96°]", "Sr2": "8 O at 2.49 to 3.20 Å [1 more O at 3.57 Å]", "Ta": "6 O (2 at 1.98, 2 at 1.99 and 2 at 2.01 Å) [TaO₆ octahedron]", "O1": "1 Ta at 1.98 Å and 4 Sr (2 at 2.43 to 2.50 and 2 at 2.84 to 2.92 Å)", "O2": "1 Ta at 2.01 Å and 4 Sr (3 at 2.49 to 2.67 and 1 at 3.20 Å)", "O3": "1 Ta at 1.99 Å and 3 Sr (1 at 2.47, 1 at 2.49 and 1 at 2.56 Å)"}, "shortest_distances_of_other_pairs_Å": {"Sr–Sr": 3.42, "Sr–Ta": 3.51}, "lowest_mixture_of_other_formulas": [{"formula": "Sr6Ta2O11", "space_group": "P1", "share_of_atoms": 0.475, "formation_energy_eV_per_atom": -3.219, "structure_is_by_analogy": true}, {"formula": "Sr4Ta2O9", "space_group": "P2_1/c", "share_of_atoms": 0.375, "formation_energy_eV_per_atom": -3.276, "structure_is_from": "Alexandria"}, {"formula": "SrO2", "space_group": "C2/c", "share_of_atoms": 0.15, "formation_energy_eV_per_atom": -2.097, "structure_is_from": "OQMD"}], "energy_above_that_mixture_meV_per_atom": 83}, "structure": {"cell": {"a": 5.89, "b": 6.157, "c": 10.216, "beta": 124.61}, "sites": [["Sr", "2a", 0, 0, 0], ["Sr", "4e", 0.2226, 0.0535, 0.7415], ["Ta", "2d", 0.5, 0, 0.5], ["O", "4e", 0.1799, 0.1772, 0.4523], ["O", "4e", 0.2586, 0.7359, 0.4293], ["O", "4e", 0.392, 0.0537, 0.2793]], "relaxed_in": "r²SCAN", "before_relaxation": {"source": "a calculated one from the Alexandria database", "space_group": "P2_1/c", "cell": {"a": 5.944, "b": 6.198, "c": 10.339, "beta": 124.66}, "sites": [["Sr", "2a", 0, 0, 0], ["Sr", "4e", 0.2252, 0.0519, 0.7422], ["Ta", "2d", 0.5, 0, 0.5], ["O", "4e", 0.1793, 0.1775, 0.4523], ["O", "4e", 0.2583, 0.7356, 0.4285], ["O", "4e", 0.3918, 0.0546, 0.2797]]}}, "notes_on_the_results": {"notes": ["Through its 6 O, Sr1 shares faces with 2 Sr, edges with 4 Sr, and corners with 2 Sr (Sr–O–Sr 107°) and 6 Ta. Through its 8 O, Sr2 shares faces with 1 Sr and 1 Ta, edges with 6 Sr and 2 Ta, and corners with 7 Sr and 1 Ta. Through its 6 O, Ta shares faces with 2 Sr, edges with 4 Sr, and corners with 8 Sr.", "The SrO₂ in the mixture lies 9 meV per atom below a measured form, which is in space group I4/mmm (COD 1010114).", "The magnetic order is undecided, since the lowest states are too close to rank with confidence.", "The crystal's carriers and moments are those of holes in its anions' p bands. A functional without exact exchange spreads such holes too far, and so can a hybrid on the same symmetric structure. A real crystal would probably trap them, on single anions or in bonds between two, and not be a magnetic metal."]}, "run_times": {"relaxation_and_ground_state": ["The learned potential PET-MAD, first guess at the structure, which DFT may not use (20 atoms): 14 s on 4 vCPUs (AMD EPYC).", "r²SCAN single point, 43 runs: from 9 s (20 atoms, 96 k-points, light settings) to 4.0 min (20 atoms, 96 k-points, spin-polarised, light settings) on 4 vCPUs, summing to 54 min.", "r²SCAN single point, 7 runs (spin-polarised): from 3 s (20 atoms, 96 k-points, light settings) to 4 s (20 atoms, 294 k-points) on one H100 GPU, summing to 26 s.", "r²SCAN single point, 5 runs (20 atoms, spin-polarised): from 16 s to 69 s (both of those: 96 k-points, light settings) on 16 vCPUs, summing to 2.5 min.", "r²SCAN relaxation (20 atoms, 140 k-points, spin-polarised, 5 steps): 4 s on one H100 GPU.", "r²SCAN relaxation (20 atoms, 294 k-points, spin-polarised, 4 steps): 43 s on 16 vCPUs (AMD EPYC).", "r²SCAN single point (40 atoms, 48 k-points, spin-polarised, light settings): 3.0 min on 4 vCPUs (Intel Xeon 6975P-C).", "r²SCAN single point (40 atoms, 48 k-points, spin-polarised, light settings): 9 s on one H100 GPU.", "r²SCAN single point with band energies, 2 runs (20 atoms, 294 k-points, spin-polarised): 22 s (bands at 35 k-points) and 32 s (bands at 218 k-points) on 16 vCPUs (AMD EPYC).", "r²SCAN single point with density of states (20 atoms, 64 k-points, 512-point k-mesh for the density of states, spin-polarised): 4 s on one H100 GPU.", "r²SCAN+SOC single point with density of states (20 atoms, 64 k-points, 512-point k-mesh for the density of states): 3.8 min on 16 vCPUs (AMD EPYC).", "Together these used 5.9 vCPU-hours and 44 s of an H100."]}}